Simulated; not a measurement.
{"formula": "La5PdAg4", "space_group": "P4/mmm", "property": "relaxed structure and formation energy", "method": {"name": "r²SCAN", "program": "dft", "known_error": "On alloys and other crystals with few anions or none in our tests, it missed measured formation enthalpies by 0.05 eV per atom and volumes by 1.5% on average. Its competing phases and elements may have used any of our builds. Put on one zero, their energies agreed within 0.13 meV per atom in nine of ten, but about one magnetic run in fifty ended in another state."}, "notes": ["A learned potential took the relaxation's first steps, and DFT finished it. No distortion of lower symmetry was looked for, except any that an order of spins or orbitals brings, so the crystal may be unstable against one.", "The hull is built from a list of measured and predicted phases of these elements, in the same method. Most of those were relaxed by a learned potential and then loosely by DFT, which in a few left the potential's cell as it was.", "In our tests the cohesive energies of 22 transition metals missed by 0.4 eV per atom on average, and a compound carries its elements' errors in proportion.", "The states at the Fermi level are averaged over about 0.1 eV.", "A label such as La1 counts that element's sites, in the structure's order.", "The formation energy is relative to double hcp La, fcc Pd (ferromagnetic in r²SCAN, unlike the real metal; the moments lower that metal by about 10 meV per Pd atom) and fcc Ag.", "Our list of phases has no other structure of this formula, so none was compared."], "values": {"formation_energy_eV_per_atom": -0.359, "energy_above_hull_meV_per_atom": 25, "cohesive_energy_eV_per_atom": 3.88, "band_gap_eV": 0.0, "states_at_fermi_level_per_eV_per_atom": 0.89, "unenhanced_sommerfeld_coefficient_mJ_per_K2_per_mol_of_atoms": 2.09, "density_g_per_cm3": 7.54, "volume_Å3_per_atom": 27.13, "magnetic_order": "none", "dimensions_of_bonding": 3, "is_polar": false, "nearest_neighbours_Å": {"La–Pd": 3.19, "La–Ag": 3.28}, "neighbours": {"La1": "8 Ag at 3.30 Å and 6 La (4 at 3.78 and 2 at 3.87 Å)", "La2": "8 Ag (4 at 3.28 and 4 at 3.29 Å) and 6 La (4 at 3.78, 1 at 3.87 and 1 at 3.90 Å)", "La3": "4 Pd at 3.19 Å, 4 Ag at 3.34 Å and 6 La (1 at 3.48, 4 at 3.78 and 1 at 3.90 Å)", "Pd": "8 La at 3.19 Å [cube]", "Ag1": "8 La (4 at 3.29 and 4 at 3.30 Å) and 6 Ag (4 at 3.78, 1 at 3.84 and 1 at 3.88 Å)", "Ag2": "8 La (4 at 3.28 and 4 at 3.34 Å), 1 Pd at 3.74 Å and 5 Ag (4 at 3.78 and 1 at 3.84 Å)"}, "shortest_distances_of_other_pairs_Å": {"Pd–Pd": 3.78}, "lowest_mixture_of_other_formulas": [{"formula": "LaAg", "space_group": "Pnma", "share_of_atoms": 0.8, "formation_energy_eV_per_atom": -0.268, "structure_is_by_analogy": true}, {"formula": "LaPd", "space_group": "Cmcm", "share_of_atoms": 0.2, "formation_energy_eV_per_atom": -0.844, "structure_is_from": "the Materials Project"}], "energy_above_that_mixture_meV_per_atom": 25}, "structure": {"cell": {"a": 3.776, "c": 19.033}, "sites": [["La", "1a", 0, 0, 0], ["La", "2g", 0, 0, 0.2033], ["La", "2g", 0, 0, 0.4085], ["Pd", "1d", 0.5, 0.5, 0.5], ["Ag", "2h", 0.5, 0.5, 0.1019], ["Ag", "2h", 0.5, 0.5, 0.3035]], "relaxed_in": "r²SCAN", "before_relaxation": {"source": "a calculated one from the Alexandria database", "space_group": "P4/mmm", "cell": {"a": 3.772, "c": 19.209}, "sites": [["La", "1a", 0, 0, 0], ["La", "2g", 0, 0, 0.2039], ["La", "2g", 0, 0, 0.409], ["Pd", "1d", 0.5, 0.5, 0.5], ["Ag", "2h", 0.5, 0.5, 0.102], ["Ag", "2h", 0.5, 0.5, 0.3044]]}}, "notes_on_the_results": {"notes": ["No lower state came from starting with parallel or opposed spins. The first, coarse run had moments, which died in the relaxation."]}, "run_times": {"relaxation_and_ground_state": ["The learned potential PET-MAD, first guess at the structure, which DFT may not use (10 atoms): 11 s on 4 vCPUs (Intel Xeon).", "r²SCAN single point, 14 runs (10 atoms): from 11 s (128 k-points, light settings) to 36 s (128 k-points, spin-polarised, light settings) on 4 vCPUs (AMD EPYC), summing to 5.3 min.", "r²SCAN single point, 5 runs (20 atoms, spin-polarised, light settings): from 13 s to 25 s (both of those: 64 k-points) on 16 vCPUs (AMD EPYC), summing to 85 s.", "r²SCAN relaxation, 3 runs (10 atoms): from 16 s (324 k-points, 4 steps) to 18 s (144 k-points, spin-polarised, 5 steps) on 16 vCPUs (AMD EPYC), summing to 51 s.", "r²SCAN single point with band energies (10 atoms, 162 k-points, bands at 111 k-points): 12 s on 16 vCPUs (AMD EPYC).", "Together these used 61 vCPU-minutes."]}}